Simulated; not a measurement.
{"formula": "La2CoRuSi2", "space_group": "P-4m2", "property": "electric field gradients and quadrupole couplings", "method": {"name": "r²SCAN", "program": "dft", "known_error": "In our tests on 74 crystals, 83 quadrupole couplings of various elements lay typically 10% from the measured ones, and within 25% four times in five, though small ones can be far off."}, "notes": ["The gradients are for atoms at rest. Vzz is the tensor's principal value of largest size. A coupling is the size of eQVzz/h, for the isotope's tabulated quadrupole moment Q (Stone, IAEA, INDC(NDS)-0833, 2021).", "The remaining notes are on the crystal's structure and ground state.", "r²SCAN puts the magnetic metals Cr, Fe and Co too low in energy beside many of their compounds, so one that has been made can seem unstable, most of all where that element is among its competing phases."], "caution": "Some of these results are doubtful; see the notes after them.", "structure": {"cell": {"a": 4.1, "c": 7.403}, "sites": [["La", "2g", 0, 0.5, 0.3112], ["Co", "1a", 0, 0, 0], ["Ru", "1b", 0.5, 0.5, 0], ["Si", "2g", 0, 0.5, 0.8385]], "relaxed_in": "r²SCAN", "starting_structure": "a calculated one from the Open Quantum Materials Database"}, "values": {"sites": {"La": {"Vzz_1e21_V_per_m2": 1.23, "asymmetry": 0.2, "isotope": "139La", "quadrupole_coupling_size_MHz": 6.14, "highest_NQR_line_MHz": 1.31}, "Co": {"Vzz_1e21_V_per_m2": -5.26, "asymmetry": 0.0, "Vzz_axis": "along c", "isotope": "59Co", "quadrupole_coupling_size_MHz": 53.4, "highest_NQR_line_MHz": 11.5}, "Ru": {"Vzz_1e21_V_per_m2": -1.12, "asymmetry": 0.0, "isotope": "101Ru", "quadrupole_coupling_size_MHz": 12.4, "highest_NQR_line_MHz": 3.73}, "Si": {"Vzz_1e21_V_per_m2": -0.89, "asymmetry": 0.11}}}, "ground_state": {"method": "r²SCAN", "program": "dft", "energy_above_hull_meV_per_atom": 8, "magnetic_order": "none"}, "notes_on_the_results": {"notes": ["By Löwdin's projections, Co's d orbitals hold 7.95 electrons, and dxy + dx²−y² − (dxz + dyz)/2 − dz² is −0.20, with z along the axis of Vzz. These counts move charge from anions to cations, so they compare only between sites with like neighbours, and to about 0.03 electron. A positive imbalance makes Vzz more positive, but uneven p orbitals, which aren't counted, often outweigh it.", "At La, Ru and Si, a coarser mesh of k-points may change the gradient by up to a quarter, or by 0.04 × 10²¹ V/m² where it is small."]}, "run_times": {"this_property": ["r²SCAN single point with electric field gradients (6 atoms, 3,150 k-points): 21 s on 16 vCPUs (AMD EPYC).", "r²SCAN single point with electric field gradients (6 atoms, 1,452 k-points): 33 s on 4 vCPUs (AMD EPYC).", "r²SCAN single point (6 atoms, 720 k-points): 25 s on 4 vCPUs (AMD EPYC).", "Together these used 9.5 vCPU-minutes."]}}